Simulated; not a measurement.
{"formula": "BaSrLa4O8", "space_group": "Pmc2_1", "property": "band gap under pressure", "method": {"name": "r²SCAN, from cells of slightly less and more volume with the shape and atoms relaxed, at 0 K", "program": "dft", "known_error": "In our tests of r²SCAN on nine mostly stiff crystals without moments, the gap's dE/d ln V was on average 1.0 eV from the measured one and its dE/dP 7 meV per GPa, though a soft crystal's error per GPa can be many times that."}, "notes": ["The remaining notes are on the crystal's structure and ground state.", "The gap in r²SCAN is typically 20 to 30% too narrow, by our tests."], "structure": {"cell": {"a": 3.682, "b": 12.529, "c": 10.516}, "sites": [["Ba", "2a", 0, 0.1042, 0], ["Sr", "2b", 0.5, 0.3924, 0.4954], ["La", "2a", 0, 0.146, 0.3376], ["La", "2a", 0, 0.368, 0.8121], ["La", "2b", 0.5, 0.1331, 0.674], ["La", "2b", 0.5, 0.366, 0.1543], ["O", "2a", 0, 0.0294, 0.7373], ["O", "2a", 0, 0.2623, 0.6017], ["O", "2a", 0, 0.3404, 0.3142], ["O", "2a", 0, 0.4395, 0.0216], ["O", "2b", 0.5, 0.0677, 0.4621], ["O", "2b", 0.5, 0.177, 0.1829], ["O", "2b", 0.5, 0.2376, 0.8757], ["O", "2b", 0.5, 0.4556, 0.7273]], "relaxed_in": "r²SCAN", "starting_structure": "a calculated one from the Materials Project"}, "values": {"gap_slope_with_pressure_meV_per_GPa": -34.1, "gap_slope_with_log_volume_eV": 2.4, "least_direct_gap_slope_with_log_volume_eV": 2.3, "hydrostatic_bulk_modulus_GPa": 70.2}, "ground_state": {"method": "r²SCAN", "program": "dft", "energy_above_hull_meV_per_atom": 24, "band_gap_eV": 3.63, "magnetic_order": "none"}, "notes_on_the_results": {"notes": ["With 2% less and more volume (steps of 0.02 in ln V), and the shape and atoms relaxed, the pressure changes by +1.39 and −1.42 GPa, which is a bulk modulus of 70.2 GPa. Each 1% of volume changes a by 0.00%, b by 0.36% and c by 0.64%.", "The r²SCAN gap changes by −49 meV when squeezed and by +46 meV when stretched, so dE/d ln V is 2.40 eV and dE/dP is −34.1 meV per GPa.", "The least direct gap changes by −47 meV when squeezed and by +45 meV when stretched, so its dE/d ln V is 2.30 eV and its dE/dP is −32.8 meV per GPa."]}, "run_times": {"this_property": ["r²SCAN relaxation in a fixed cell, 8 runs (28 atoms, 90 k-points): from 28 s (3 steps) to 2.0 min (5 steps) on 16 vCPUs, summing to 9.8 min.", "r²SCAN single point with band energies, 3 runs (28 atoms, 20 k-points): from 14 s to 35 s (both of those: bands at 29 k-points) on 16 vCPUs, summing to 74 s.", "Together these used 3.0 vCPU-hours."]}}